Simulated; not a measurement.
{"formula": "LaNiC2", "space_group": "Amm2", "property": "sound speeds, the Debye temperature, and rough estimates of the thermal conductivity", "method": {"name": "Christoffel's equation for sound, starting from the crystal as relaxed in r²SCAN+rVV10", "program": "dft", "run_in": "r²SCAN+rVV10", "by_quantity": ["Debye temperature, longitudinal speed of sound, transverse speed of sound: r²SCAN+rVV10, from the elastic constants"], "in_general": "The elastic constants, from strained cells in the ground state's own method, give the speeds and the Debye temperature. Cahill's model gives the conductivity of a glass, and Slack's formula a rough one for the crystal, with no scattering calculated and the anharmonicity guessed from Poisson's ratio. In our test on 51 measured crystals, with r²SCAN's elastic constants, Slack's was typically off by a factor of 2.6, either way. The ground state's own program gives the stresses. Our own scripts fit the elastic constants to them, and apply the published formulas."}, "values": {"longitudinal_sound_speed_of_a_polycrystal_in_km/s": 6.22, "shear_sound_speed_of_a_polycrystal_in_km/s": 3.56, "Debye_mean_of_the_sound_speeds_in_km/s": 3.94, "highest_sound_speed_in_any_direction_in_km/s": 6.96, "lowest_sound_speed_in_any_direction_in_km/s": 3.22, "acoustic_impedance_of_a_polycrystal_in_MRayl": 41.5, "Debye_temperature_from_the_elastic_constants_in_K": 489, "least_lattice_thermal_conductivity_at_300_K_by_Cahill's_model_in_W/(m_K)": 1.1, "lattice_thermal_conductivity_at_300_K_by_Slack's_formula_in_W/(m_K)": null}, "structure": {"cell": {"a": 3.992, "b": 4.526, "c": 6.099}, "sites": [["La", "2a", 0, 0, 0], ["Ni", "2b", 0.5, 0, 0.3892], ["C", "4e", 0.5, 0.1499, 0.6985]], "relaxed_in": "r²SCAN+rVV10", "starting_structure": "a calculated one from the Materials Project"}, "notes_on_the_results": {"notes": ["Sound, from the elastic constants by the DFT code's r²SCAN+rVV10: in a polycrystal 6.22 km/s lengthwise and 3.56 in shear, from a bulk modulus of 145 GPa, a shear modulus of 84.8 GPa and a density of 6.68 g/cm³. Its acoustic impedance is 41.5 MRayl.", "The three waves' speeds in km/s are 5.54, 3.56 and 3.22 along a; 6.84, 4.17 and 3.22 along b; 6.19, 4.17 and 3.56 along c. Over all directions they range from 3.22 to 6.96.", "Debye temperature: 489 K, from a mean speed of 3.94 km/s, which is over the single crystal's directions and weights the slowest waves most.", "Cahill's model gives 1.10 W/(m K) at 300 K for the conductivity that its lattice would have as a glass, which is roughly the least that it could have.", "In r²SCAN+rVV10 it is a metal, whose electrons carry and scatter heat, so Slack's estimate is left out."]}, "run_times": {"this_calculation": ["r²SCAN+rVV10 relaxation in a fixed cell for the elastic constants, 6 runs (4 atoms, 19×19×19 k-mesh): from 1.7 min (5 steps) to 3.8 min (6 steps) on 16 vCPUs, summing to 14 min."]}}